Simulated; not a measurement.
{"series": "H in the O vacancy + H on a nearby anion → the vacancy + H₂, in a cell of charge +2, at the vacancy that O79 leaves in a stack of amorphous Al₂O₃ on amorphous InGa₃Zn₂O₈, and in stacks made from the same glass, by the channel's share of In among In and Ga", "what_changes": "the channel's share of In among In and Ga, and with it the glass's own bonds and built-in field, as it rearranged when its cations were replaced. So a change between members is partly an accident of this small cell, and needn't have the sign of the mean over a film", "about": "These values are gathered from the members' own records, and the series may have further members that aren't given here. A pair of members is compared in the methods that have both. The methods disagree on it if two put it in opposite orders, each by more than any stated margin, and it's otherwise too close to tell if one is within that margin. Signs are counted likewise. A percentage is null where the mean size is within the margin. Agreement between methods doesn't show that they're right.", "quantities": [{"quantity": "the barrier from the start, in eV", "methods_and_checks": ["Plane-wave PAW DFT, with waves that fade out about a cutoff of 510 eV and end at 561, the one k-point (¼, ¼, ¼) and 0.01 eV of Gaussian smearing. A learned potential proposed each route, and r²SCAN and HSE06 each relaxed its ends and its elastic band, unless a member's note says otherwise. The other hybrids are single points on HSE06's path, and the other functionals on r²SCAN's. Each member has its own lowest route, so the partner atoms can differ, as well as what the series changes. A route has a start and an end. Each is this route's own local minimum, with the reactants or the products side by side, and their lowest form can lie well under it. Against 10 measured activation energies of H₂'s reaction with dangling bonds and of the H's loss, with zero-point terms, HSE06 was 0.35 eV off on average (16% of their size). That missed our marks, but beat predicting no change between like cases. The others' mean misses were: HISS 0.36 eV (17%), r²SCAN 0.39 eV (18%). At the Si and Ge of a channel, its barriers counted from H₂ in the gas were on average 0.33 eV too low (21%), and its energies to free an H atom 0.48 eV too high (18%). Some of the measured barriers count from H₂ dissolved in the oxide, which could move that first error by 0.1 eV (6%) either way. Those are all in Si, SiGe, SiC or SiO₂, and no other material's, passivant's or step's energy was checked."], "members": [{"member": "25%: a vacancy of O, with amorphous InGa₃Zn₂O₈", "note": "In HSE06 and r²SCAN the end's H₂ is stretched, so it is bound to the site and not free. In r²SCAN another route's start, with the reactants placed otherwise, lies 0.38 eV under this one's, so the barrier from there is that much higher. In r²SCAN another route's end, with the products placed otherwise, lies 0.24 eV under this one's, so the barrier from there is that much higher."}, {"member": "50%: a vacancy of O, with amorphous InGaZnO₄", "HSE06": 1.75, "HISS": 1.82, "r²SCAN": 1.71}, {"member": "75%: a vacancy of O, with amorphous In₃GaZn₂O₈", "note": "In HSE06 the program warned that an end may lie above its minimum, which would make the barrier from it too low. In HSE06 and r²SCAN an atom over 5 Å away moves by over 0.4 Å between the ends, so the energies may include a change in the stack itself. In HSE06 the path dips at least 0.15 eV under its start on that side of the top, so the barrier from that dip is higher. The two paths differ in whether Al151–O233 and O73–Al151 change, so some of the functionals' spread may come from that. ", "HSE06": 2.11, "HISS": 2.04}]}, {"quantity": "the reverse barrier, in eV", "methods_and_checks": ["Plane-wave PAW DFT, with waves that fade out about a cutoff of 510 eV and end at 561, the one k-point (¼, ¼, ¼) and 0.01 eV of Gaussian smearing. A learned potential proposed each route, and r²SCAN and HSE06 each relaxed its ends and its elastic band, unless a member's note says otherwise. The other hybrids are single points on HSE06's path, and the other functionals on r²SCAN's. Each member has its own lowest route, so the partner atoms can differ, as well as what the series changes. A route has a start and an end. Each is this route's own local minimum, with the reactants or the products side by side, and their lowest form can lie well under it. Against 10 measured activation energies of H₂'s reaction with dangling bonds and of the H's loss, with zero-point terms, HSE06 was 0.35 eV off on average (16% of their size). That missed our marks, but beat predicting no change between like cases. The others' mean misses were: HISS 0.36 eV (17%), r²SCAN 0.39 eV (18%). At the Si and Ge of a channel, its barriers counted from H₂ in the gas were on average 0.33 eV too low (21%), and its energies to free an H atom 0.48 eV too high (18%). Some of the measured barriers count from H₂ dissolved in the oxide, which could move that first error by 0.1 eV (6%) either way. Those are all in Si, SiGe, SiC or SiO₂, and no other material's, passivant's or step's energy was checked."], "members": [{"member": "25%: a vacancy of O, with amorphous InGa₃Zn₂O₈", "note": "In HSE06 and r²SCAN the end's H₂ is stretched, so it is bound to the site and not free. In r²SCAN another route's start, with the reactants placed otherwise, lies 0.38 eV under this one's, so the barrier from there is that much higher. In r²SCAN another route's end, with the products placed otherwise, lies 0.24 eV under this one's, so the barrier from there is that much higher.", "HSE06": 0.09, "HISS": 0.08, "r²SCAN": 0.1}, {"member": "50%: a vacancy of O, with amorphous InGaZnO₄", "HSE06": 0.47, "HISS": 0.53, "r²SCAN": 0.45}, {"member": "75%: a vacancy of O, with amorphous In₃GaZn₂O₈", "note": "In HSE06 the program warned that an end may lie above its minimum, which would make the barrier from it too low. In HSE06 and r²SCAN an atom over 5 Å away moves by over 0.4 Å between the ends, so the energies may include a change in the stack itself. In HSE06 the path dips at least 0.15 eV under its start on that side of the top, so the barrier from that dip is higher. The two paths differ in whether Al151–O233 and O73–Al151 change, so some of the functionals' spread may come from that. ", "HSE06": 1.1, "HISS": 1.26, "r²SCAN": 1.13}], "agreement": {"margin": 0.05, "all methods": {"on_each_member's_sign": {"agree": 3, "disagree": 0}, "on_each_pair's_order": {"agree": 3, "disagree": 0}}, "HISS against HSE06": {"on_each_member's_sign": {"agree": 3, "disagree": 0}, "on_each_pair's_order": {"agree": 3, "disagree": 0}, "mean_difference": 0.07, "mean_absolute_difference_as_percent_of_the_mean_size": 13.9, "mean_absolute_difference_in_changes_between_members_as_percent_of_their_mean_size": 16.8}, "r²SCAN against HSE06": {"on_each_member's_sign": {"agree": 3, "disagree": 0}, "on_each_pair's_order": {"agree": 3, "disagree": 0}, "mean_difference": 0.00667, "mean_absolute_difference_as_percent_of_the_mean_size": 3.6, "mean_absolute_difference_in_changes_between_members_as_percent_of_their_mean_size": 5.0}}}, {"quantity": "the reaction energy, in eV", "methods_and_checks": ["Plane-wave PAW DFT, with waves that fade out about a cutoff of 510 eV and end at 561, the one k-point (¼, ¼, ¼) and 0.01 eV of Gaussian smearing. A learned potential proposed each route, and r²SCAN and HSE06 each relaxed its ends and its elastic band, unless a member's note says otherwise. The other hybrids are single points on HSE06's path, and the other functionals on r²SCAN's. Each member has its own lowest route, so the partner atoms can differ, as well as what the series changes. A route has a start and an end. Each is this route's own local minimum, with the reactants or the products side by side, and their lowest form can lie well under it. Against 10 measured activation energies of H₂'s reaction with dangling bonds and of the H's loss, with zero-point terms, HSE06 was 0.35 eV off on average (16% of their size). That missed our marks, but beat predicting no change between like cases. The others' mean misses were: HISS 0.36 eV (17%), r²SCAN 0.39 eV (18%). At the Si and Ge of a channel, its barriers counted from H₂ in the gas were on average 0.33 eV too low (21%), and its energies to free an H atom 0.48 eV too high (18%). Some of the measured barriers count from H₂ dissolved in the oxide, which could move that first error by 0.1 eV (6%) either way. Those are all in Si, SiGe, SiC or SiO₂, and no other material's, passivant's or step's energy was checked."], "members": [{"member": "25%: a vacancy of O, with amorphous InGa₃Zn₂O₈", "note": "In HSE06 and r²SCAN the end's H₂ is stretched, so it is bound to the site and not free. In r²SCAN another route's start, with the reactants placed otherwise, lies 0.38 eV under this one's, so the barrier from there is that much higher. In r²SCAN another route's end, with the products placed otherwise, lies 0.24 eV under this one's, so the barrier from there is that much higher.", "HSE06": 1.05, "HISS": 1.12}, {"member": "50%: a vacancy of O, with amorphous InGaZnO₄", "HSE06": 1.28, "HISS": 1.29, "r²SCAN": 1.26}, {"member": "75%: a vacancy of O, with amorphous In₃GaZn₂O₈", "note": "In HSE06 the program warned that an end may lie above its minimum, which would make the barrier from it too low. In HSE06 and r²SCAN an atom over 5 Å away moves by over 0.4 Å between the ends, so the energies may include a change in the stack itself. In HSE06 the path dips at least 0.15 eV under its start on that side of the top, so the barrier from that dip is higher. The two paths differ in whether Al151–O233 and O73–Al151 change, so some of the functionals' spread may come from that. ", "HSE06": 1.01, "HISS": 0.79}]}]}